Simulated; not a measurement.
{"material": "amorphous Si₀.₇Nd₀.₃O₁.₈₅ on GaN", "family": "amorphous insulators on GaN and silicon carbide", "design": {"channel": "GaN", "host": "Si", "guest": "Nd", "share": 0.3, "nitrogen": 0}, "what": "one cell of amorphous Si₀.₇Nd₀.₃O₁.₈₅", "formula": "Nd12O74Si28", "method": "Quenched from the melt with the learned potential PET-MAD, which also gave the vibrations, and relaxed with its cell in r²SCAN (our DFT code). The gap with vibrations is from one snapshot, so its difference from the gap at rest is noisy. A gap is at Γ. It passes over one filled level for every 20 anions, and up to as many empty ones that are spread over fewer than ten atoms. The optical permittivity is from r²SCAN in VASP.", "check_against_measurements": {"summary": "Barriers for holes were compared with 18 photoemission values from three groups, mostly of simple oxides on GaN. A change of insulator within one group's values was 0.63 eV off, against 1.03 eV for predicting no change, but among the metal oxides alone it was hardly better than predicting no change. Barriers for electrons failed the same check (1.6 eV off, no better than no change), and oxynitrides, the interface's own dipole and the other properties are unchecked.", "properties": {"barrier for holes": {"bar": "missed, with an error in a change of 0.63 eV, where 0.5 was allowed and predicting no change gives 1.03", "least_change_taken_as_resolved": "0.65 eV"}}, "failed": {"barrier for electrons": "an error in a change of 1.63 eV, against a bar of 0.50 and 1.60 for predicting no change"}}, "known_limit": "Against 12 measured cases on GaN and SiC, ten of this method's conduction edges were within about 0.8 eV, as often high as low. MgO's was about 3 eV too low, and that of an oxide of Al and Ti 1.5 eV too high. So a change in the barrier for electrons between insulators was no better than predicting none. Where our DFT code holds a lanthanide's 4f shell in the core, it uses pslibrary's PAW files with an added f projector. That projector was set by agreement with VASP, so a repeat in VASP isn't wholly independent.", "caveats": ["The learned potential treated Nd as La. DFT has Nd with its 4f shell in the core, so the edges leave out any 4f levels.", "By our own rule, a cell is partly crystallised if its cations' strongest Bragg peak is over half a perfect crystal's. Glassy ones have 0.15 to 0.4 of it, and some lie between.", "The hybrid's gaps of these glasses can miss those of real films by about 2 eV either way. Silica's is 9.9 eV against a measured 8.9 (Afanas'ev and Stesmans, 2000), and MgO's barriers on GaN are 2.3 eV for holes and 0.1 for electrons, against a measured 1.2 and 2.8 (Supardan and colleagues, 2019)."], "quench_ps": 13.8, "partly_crystallised": false, "density_g_cm3": 3.803, "optical_permittivity_zz": 2.752, "gap_ev": {"r2scan": 5.076, "hse06": 6.154, "dielectric_dependent_pbe0": 8.017, "dielectric_dependent_pbe0_with_vibrations": 7.723}, "cations": {"Nd": {"anions_around": 7.083, "median_bond_angstrom": 2.465}, "Si": {"anions_around": 4.0, "median_bond_angstrom": 1.621}}, "largest_force_left_ev_angstrom": 0.041, "structure_from_learned_potential": {"lattice_angstrom": [[11.912, 0.0, 0.0], [0.0, 11.912, 0.0], [0.0, 0.0, 11.912]], "sites_fractional": [["O", 0.5711, 0.0572, 0.9352], ["O", 0.0481, 0.5817, 0.1318], ["O", 0.0446, 0.7826, 0.7825], ["Si", 0.2162, 0.1157, 0.3551], ["O", 0.4069, 0.1369, 0.6291], ["Si", 0.4037, 0.0069, 0.6616], ["Si", 0.577, 0.6346, 0.7407], ["O", 0.8602, 0.669, 0.209], ["Si", 0.8117, 0.0662, 0.165], ["O", 0.6275, 0.6701, 0.6229], ["O", 0.6947, 0.6816, 0.3473], ["O", 0.8886, 0.4509, 0.5422], ["O", 0.0307, 0.3282, 0.1221], ["O", 0.1317, 0.6669, 0.9545], ["O", 0.2752, 0.2245, 0.4113], ["Si", 0.9181, 0.5478, 0.1709], ["Nd", 0.8004, 0.7822, 0.8012], ["Si", 0.4387, 0.3024, 0.8627], ["O", 0.7351, 0.3557, 0.6842], ["Si", 0.4234, 0.005, 0.2551], ["O", 0.0958, 0.088, 0.6291], ["Nd", 0.8635, 0.1216, 0.6773], ["Nd", 0.0595, 0.794, 0.1733], ["Si", 0.7805, 0.3638, 0.5487], ["O", 0.2372, 0.7381, 0.2291], ["O", 0.5079, 0.0431, 0.3627], ["O", 0.2811, 0.9558, 0.6334], ["O", 0.9089, 0.4762, 0.284], ["Si", 0.4404, 0.0514, 0.911], ["O", 0.423, 0.3968, 0.96], ["O", 0.6795, 0.8998, 0.7297], ["O", 0.1933, 0.0132, 0.4404], ["Nd", 0.1488, 0.1573, 0.0914], ["O", 0.7192, 0.0678, 0.2672], ["O", 0.3522, 0.3428, 0.7647], ["O", 0.8716, 0.3185, 0.9645], ["Si", 0.3409, 0.657, 0.6768], ["O", 0.1558, 0.9406, 0.0753], ["Nd", 0.1727, 0.2142, 0.7572], ["O", 0.1871, 0.0632, 0.8958], ["O", 0.0775, 0.339, 0.46], ["Nd", 0.8962, 0.6448, 0.4466], ["O", 0.681, 0.0805, 0.6011], ["O", 0.3381, 0.5268, 0.64], ["O", 0.6508, 0.585, 0.1547], ["Si", 0.0037, 0.3401, 0.9891], ["Si", 0.7991, 0.8502, 0.0598], ["Nd", 0.5241, 0.5947, 0.0066], ["Nd", 0.5412, 0.7585, 0.4671], ["O", 0.7712, 0.111, 0.838], ["O", 0.26, 0.4508, 0.3888], ["O", 0.4216, 0.987, 0.7942], ["Si", 0.9966, 0.8339, 0.6616], ["O", 0.582, 0.2388, 0.3107], ["Si", 0.7764, 0.3982, 0.0209], ["Si", 0.1645, 0.9867, 0.5715], ["O", 0.565, 0.2916, 0.8138], ["O", 0.7399, 0.9183, 0.9556], ["O", 0.4238, 0.714, 0.0998], ["O", 0.3942, 0.1814, 0.9017], ["O", 0.6424, 0.6733, 0.8541], ["O", 0.8517, 0.5074, 0.0605], ["O", 0.6843, 0.3999, 0.4626], ["O", 0.699, 0.794, 0.1358], ["Si", 0.1591, 0.741, 0.8425], ["Nd", 0.9458, 0.2821, 0.309], ["O", 0.3615, 0.9868, 0.0019], ["O", 0.9186, 0.9364, 0.7022], ["O", 0.7055, 0.3566, 0.1261], ["O", 0.8335, 0.2435, 0.5151], ["O", 0.9171, 0.1411, 0.1891], ["Si", 0.2311, 0.9546, 0.9621], ["O", 0.7418, 0.1064, 0.0571], ["Nd", 0.5986, 0.4317, 0.2761], ["O", 0.8612, 0.9377, 0.1467], ["Si", 0.72, 0.6843, 0.2153], ["O", 0.3495, 0.7229, 0.5601], ["O", 0.913, 0.7369, 0.6174], ["Si", 0.218, 0.3425, 0.4521], ["O", 0.2281, 0.6728, 0.7498], ["O", 0.0941, 0.8685, 0.5738], ["O", 0.4714, 0.3654, 0.5681], ["O", 0.2885, 0.2875, 0.1072], ["O", 0.8895, 0.7722, 0.0016], ["Si", 0.3443, 0.4042, 0.0803], ["O", 0.0536, 0.4609, 0.9444], ["O", 0.4409, 0.4594, 0.1571], ["Si", 0.3633, 0.3958, 0.6368], ["O", 0.2487, 0.5023, 0.0507], ["Si", 0.6518, 0.3942, 0.7867], ["O", 0.5035, 0.9381, 0.5955], ["O", 0.2347, 0.8425, 0.8866], ["O", 0.0756, 0.5437, 0.5384], ["O", 0.6864, 0.8771, 0.5027], ["O", 0.1073, 0.1592, 0.2916], ["Si", 0.0255, 0.4214, 0.5688], ["Si", 0.3737, 0.7427, 0.2213], ["Si", 0.5912, 0.1123, 0.2689], ["Nd", 0.5509, 0.2045, 0.5176], ["O", 0.0415, 0.7177, 0.3536], ["Nd", 0.2193, 0.6383, 0.4187], ["O", 0.4178, 0.6697, 0.3279], ["O", 0.57, 0.4968, 0.7524], ["O", 0.0726, 0.2449, 0.9231], ["O", 0.2489, 0.3391, 0.5867], ["O", 0.4167, 0.8721, 0.2555], ["O", 0.7018, 0.4336, 0.9088], ["Si", 0.1247, 0.5474, 0.0195], ["Si", 0.6461, 0.9481, 0.6091], ["O", 0.4467, 0.6755, 0.7621], ["O", 0.5096, 0.0677, 0.1664], ["Si", 0.7056, 0.0528, 0.9373], ["O", 0.3016, 0.065, 0.2588], ["O", 0.0336, 0.3439, 0.6781]]}, "structure_after_r2scan": {"lattice_angstrom": [[11.481, 0.22, 0.336], [0.22, 12.344, 0.501], [0.336, 0.501, 11.437]], "sites_fractional": [["O", 0.5676, 0.0809, 0.9364], ["O", 0.0358, 0.571, 0.1441], ["O", 0.1133, 0.7586, 0.7619], ["Si", 0.2301, 0.1357, 0.3585], ["O", 0.3727, 0.1373, 0.6396], ["Si", 0.3882, 0.0096, 0.6797], ["Si", 0.6081, 0.6228, 0.7228], ["O", 0.8436, 0.6538, 0.2141], ["Si", 0.8268, 0.0563, 0.1611], ["O", 0.7291, 0.6527, 0.6557], ["O", 0.6723, 0.6823, 0.3686], ["O", 0.8722, 0.4382, 0.5272], ["O", 0.0305, 0.3267, 0.1218], ["O", 0.1541, 0.6727, 0.9763], ["O", 0.2888, 0.2444, 0.3994], ["Si", 0.8962, 0.5379, 0.1676], ["Nd", 0.7912, 0.7771, 0.7988], ["Si", 0.4186, 0.308, 0.8678], ["O", 0.7351, 0.3345, 0.6841], ["Si", 0.4215, 0.0044, 0.2452], ["O", 0.0774, 0.0909, 0.6328], ["Nd", 0.8554, 0.0703, 0.6579], ["Nd", 0.0366, 0.783, 0.1715], ["Si", 0.7843, 0.3342, 0.5466], ["O", 0.2223, 0.7432, 0.2286], ["O", 0.4987, 0.0248, 0.3635], ["O", 0.2645, 0.9536, 0.6693], ["O", 0.8616, 0.4483, 0.2714], ["Si", 0.4327, 0.0648, 0.9243], ["O", 0.408, 0.3962, 0.964], ["O", 0.7068, 0.9218, 0.7007], ["O", 0.2299, 0.0376, 0.4601], ["Nd", 0.1483, 0.1551, 0.0973], ["O", 0.7298, 0.062, 0.2728], ["O", 0.3342, 0.3523, 0.7635], ["O", 0.9039, 0.3423, 0.9361], ["Si", 0.3568, 0.6624, 0.6596], ["O", 0.1353, 0.9419, 0.0934], ["Nd", 0.1696, 0.2144, 0.7426], ["O", 0.1747, 0.0639, 0.8985], ["O", 0.0748, 0.3503, 0.4421], ["Nd", 0.8716, 0.6482, 0.4864], ["O", 0.6627, 0.0836, 0.5571], ["O", 0.323, 0.5403, 0.635], ["O", 0.6348, 0.5867, 0.1702], ["Si", 0.0332, 0.3555, 0.9811], ["Si", 0.7853, 0.8504, 0.0609], ["Nd", 0.5051, 0.5902, 0.0217], ["Nd", 0.5077, 0.7879, 0.4475], ["O", 0.7743, 0.1142, 0.8227], ["O", 0.2576, 0.4696, 0.3651], ["O", 0.4252, 0.9951, 0.813], ["Si", 0.0219, 0.8248, 0.6767], ["O", 0.5709, 0.2214, 0.3056], ["Si", 0.7933, 0.3972, 0.0049], ["Si", 0.1618, 0.9966, 0.583], ["O", 0.5514, 0.295, 0.8168], ["O", 0.7247, 0.9243, 0.9544], ["O", 0.418, 0.7311, 0.0898], ["O", 0.3729, 0.1882, 0.9097], ["O", 0.607, 0.6681, 0.8518], ["O", 0.8431, 0.5128, 0.0439], ["O", 0.6824, 0.3451, 0.4559], ["O", 0.6835, 0.7958, 0.1509], ["Si", 0.2076, 0.743, 0.8592], ["Nd", 0.9379, 0.269, 0.3058], ["O", 0.3485, 0.9998, 0.0256], ["O", 0.9413, 0.9079, 0.7495], ["O", 0.7348, 0.3341, 0.1194], ["O", 0.864, 0.2279, 0.5183], ["O", 0.9381, 0.1211, 0.1825], ["Si", 0.2201, 0.9592, 0.9767], ["O", 0.7562, 0.1029, 0.0496], ["Nd", 0.6285, 0.4064, 0.2664], ["O", 0.8594, 0.9259, 0.1428], ["Si", 0.7005, 0.6799, 0.2302], ["O", 0.311, 0.7395, 0.5525], ["O", 0.9335, 0.7389, 0.6383], ["Si", 0.2191, 0.3597, 0.4322], ["O", 0.3199, 0.6797, 0.7975], ["O", 0.0881, 0.8902, 0.5636], ["O", 0.4699, 0.3799, 0.5617], ["O", 0.2826, 0.2852, 0.1366], ["O", 0.8739, 0.7688, 0.9983], ["Si", 0.3463, 0.3938, 0.1027], ["O", 0.0834, 0.4771, 0.9466], ["O", 0.4579, 0.4356, 0.1643], ["Si", 0.3529, 0.4119, 0.6299], ["O", 0.2603, 0.5061, 0.0848], ["Si", 0.6489, 0.385, 0.7827], ["O", 0.4896, 0.9431, 0.6045], ["O", 0.2468, 0.8518, 0.908], ["O", 0.0527, 0.5413, 0.535], ["O", 0.6701, 0.8746, 0.4855], ["O", 0.1076, 0.1674, 0.3082], ["Si", 0.0134, 0.4167, 0.5582], ["Si", 0.3624, 0.7531, 0.2165], ["Si", 0.5939, 0.0995, 0.2721], ["Nd", 0.5183, 0.213, 0.5081], ["O", 0.016, 0.7217, 0.3625], ["Nd", 0.2002, 0.6425, 0.4185], ["O", 0.4086, 0.6798, 0.3288], ["O", 0.5785, 0.4944, 0.7337], ["O", 0.1209, 0.269, 0.9244], ["O", 0.2446, 0.3568, 0.5732], ["O", 0.4036, 0.8763, 0.254], ["O", 0.7001, 0.4228, 0.9021], ["Si", 0.1362, 0.5505, 0.038], ["Si", 0.6357, 0.9549, 0.5848], ["O", 0.4998, 0.6772, 0.6446], ["O", 0.5251, 0.0616, 0.1599], ["Si", 0.7061, 0.0588, 0.9341], ["O", 0.3038, 0.0798, 0.2499], ["O", 0.0291, 0.3417, 0.6757]]}, "run_times": ["r²SCAN and HSE06 on the channel's crystal in our DFT code (4 atoms): 11 s on 16 vCPUs (Intel Xeon).", "melt, quench and vibrations of the glass with PET-MAD, 6 runs (114 atoms): 889 to 2,690 s each on 4 vCPUs (AMD EPYC, Intel Xeon).", "r²SCAN relaxation of the glass in our DFT code, 6 runs (114 atoms): 213 to 522 s each on 16 vCPUs (AMD EPYC, Intel Xeon).", "levels of the glass in our DFT code, once with HSE06 and twice with dielectric-dependent PBE0, 6 runs (114 atoms): 243 to 444 s each on 16 vCPUs (AMD EPYC, Intel Xeon).", "melt and quench of the insulator on the channel with PET-MAD, 10 runs (291 atoms): 892 to 2,633 s each on 16 vCPUs (AMD EPYC, Intel Xeon).", "r²SCAN relaxation of the stack in our DFT code, 10 runs (381 atoms): 456 to 817 s each on 16 vCPUs (AMD EPYC)."]}